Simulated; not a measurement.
{"material": "amorphous MgAl₂O₄", "defect": "interstitial O", "method": "These results are calculated by density functional theory, in the hybrid HSE06 unless a key names another functional. The film is modelled by 6 periodic cells, with no surface, which were chosen from 8 for a low energy and a wide gap. First the learned potential PET-MAD-S 1.6 quenched them from the melt at about 60 K/ps, with springs to keep hot anions from pairing. r²SCAN then aged each by keeping whichever of over 100 local disturbances lowered it, and r²SCAN+rVV10 relaxed it to zero stress. Plain r²SCAN then relaxed its atoms once more. Each site is a random hollow of a cell. The film only relaxes about the defect, and isn't melted or annealed with it. The search can move the defect by a bond or more, and to another place at each charge. Our plane-wave PAW DFT code relaxed each charge at fixed volume and spin, first in r²SCAN (500 eV) from distorted starts and from the neighbouring charges' structures, and then in HSE06 (450 eV) from the best of those, at the k-point (¼, ¼, ¼), with Γ too for the band edges. Spin–orbit coupling and zero-point motion are left out. Charged cells have Kumagai and Oba's correction, and vertical levels that of Gake et al., both in our own code, with the film's dielectric constants from perturbation theory in r²SCAN, at Γ in one to three of its cells.", "known_error": "In our tests, mostly on vacancies, H and main-group guests in oxides and nitrides, a site's thermodynamic level in HSE06 moved by 0.05 eV in VASP at the same structures (root mean square), by 0.2 in a cell four times as large, and by 0.2 with 60% more starts, which moved a mean of six sites by 0.1. Most hardly moved, and a few by 1 eV or more. Those starts moved HSE06's vertical levels by 0.4 eV, and formation energies in both HSE06 and r²SCAN by 0.2, apart from two sites in Si₃N₄. Where we compared them, HSE06's gaps of such cells lay from about 1.5 eV under measured ones (SiO₂ and AlN) to about 1 over (Nb₂O₅), so whether a level near an edge is in a real film's gap isn't settled.", "check_against_measurements": "In HSE06, eleven vertical levels in amorphous oxides were 0.9 eV from measured absorption, photoemission and detrapping energies (root mean square), which misses our bar of 0.6, though an absorption also has the attraction that these leave out. The error in a change was 1.2 eV, against 2.1 for predicting none. HSE06's thermodynamic levels in two silicate glasses failed against redox potentials in melts: under 80% of pairs were in order, and changes were worse than predicting none. A melt compensates each charge and these cells don't, and the errors follow the defect's charge, by about 1 eV for each unit.", "definitions": "A level is the Fermi level at which two relaxed charges are equal in energy, whatever barrier lies between them. A vertical level keeps the atoms of its first charge, and has no attraction between electron and hole. Each method's edges are its own highest filled and lowest empty levels of the same cell with nothing added. They can be tail states, and they and the film's own traps can lie on the miscoordinated atoms that a fast quench leaves. U is the level at which a charge gains an electron less that at which it loses one. It is given only at sites where every carrier is on or beside the defect, so its mean needn't be the difference of the mean levels. A carrier counts as spread if under about half of it lies in a sphere of 15 atoms' volume. So small a cell can't hold a shallow, hydrogen-like state. A state with no unpaired electron is spin-restricted. Each method has its own state of each charge, which is the lowest that it found, except that one with a spread carrier has to be 0.7 eV lower to count, and one with a carrier trapped elsewhere 0.5 eV. Charges that weren't tried can be lower, as the film itself can trap further carriers. A bond is any contact within 0.45 Å of the covalent radii's sum that no third atom bridges at over 80°. Formation energies have the Fermi level at the method's own valence edge, and exchange atoms with O₂ molecules. They leave out what the glass itself gained, where undoing the defect shows a gain. An atom's spin or share is that in its Voronoi cell.", "charges_tried": ["+1", "0", "−1", "−2"], "site": "2 of 6", "place_angstrom": [8.52, 3.52, 9.33], "the_host_cells_atoms_by_number_of_bonds_in_r2scan": {"Al": {"4": 19, "5": 10, "6": 1}, "Mg": {"4": 4, "5": 9, "6": 2}, "O": {"3": 37, "4": 21, "5": 2}}, "structure_before_relaxing_made_from_the_r2scan_host": {"lattice_angstrom": [[10.56, -0.087, -0.079], [-0.087, 10.398, -0.064], [-0.079, -0.064, 10.537]], "positions_angstrom": {"Al1": [5.94, 4.64, 3.95], "Al2": [5.95, 8.76, 10.22], "Al3": [5.32, 10.09, 2.38], "Al4": [1.57, 4.06, 5.1], "Al5": [8.89, 0.0, 6.68], "Al6": [9.71, 3.0, 6.85], "Al7": [7.87, 10.24, 4.1], "Al8": [3.29, 1.62, 6.0], "Al9": [7.21, 6.09, 9.44], "Al10": [3.18, 3.06, 10.16], "Al11": [3.85, 9.22, 8.39], "Al12": [7.29, 5.31, 6.71], "Al13": [7.19, 7.39, 4.43], "Al14": [5.62, 9.8, 5.71], "Al15": [7.66, 0.69, 9.35], "Al16": [1.58, 4.3, 8.34], "Al17": [3.23, 5.03, 2.87], "Al18": [1.91, 7.24, 1.39], "Al19": [8.94, 4.17, 0.92], "Al20": [9.5, 0.74, 1.58], "Al21": [7.02, 2.3, 2.41], "Al22": [2.99, 9.63, 4.07], "Al23": [2.11, 7.1, 7.51], "Al24": [0.29, 9.25, 0.01], "Al25": [0.28, 5.65, 2.69], "Al26": [8.62, 8.23, 8.34], "Al27": [1.85, 6.88, 4.58], "Al28": [1.07, 2.92, 1.7], "Al29": [1.96, 0.83, 8.61], "Al30": [5.17, 1.2, 8.77], "Mg31": [10.23, 6.02, 9.62], "Mg32": [6.69, 2.31, 6.57], "Mg33": [3.83, 2.1, 2.9], "Mg34": [4.25, 4.38, 7.03], "Mg35": [10.3, 2.08, 9.4], "Mg36": [4.41, 6.1, 9.24], "Mg37": [8.94, 4.28, 4.41], "Mg38": [4.57, 6.79, 5.51], "Mg39": [6.35, 3.65, 9.91], "Mg40": [0.56, 1.37, 4.51], "Mg41": [9.75, 6.82, 6.17], "Mg42": [5.39, 6.77, 1.65], "Mg43": [0.98, 9.42, 6.35], "Mg44": [2.75, 0.15, 0.73], "Mg45": [10.33, 8.89, 3.32], "O46": [0.87, 0.31, 9.89], "O47": [1.13, 6.06, 8.43], "O48": [6.85, 2.01, 8.51], "O49": [5.71, 8.7, 1.39], "O50": [0.41, 5.51, 4.59], "O51": [5.92, 5.77, 0.06], "O52": [4.77, 2.57, 9.85], "O53": [8.52, 5.19, 10.15], "O54": [1.61, 4.31, 2.65], "O55": [6.11, 6.34, 3.42], "O56": [0.61, 6.15, 0.96], "O57": [1.29, 9.89, 4.38], "O58": [5.68, 4.97, 5.69], "O59": [5.03, 10.1, 7.43], "O60": [9.62, 1.39, 7.53], "O61": [6.12, 9.73, 3.87], "O62": [10.45, 3.32, 0.46], "O63": [2.68, 2.33, 1.16], "O64": [8.12, 0.9, 2.69], "O65": [4.63, 2.36, 6.94], "O66": [4.52, 8.06, 9.48], "O67": [2.53, 2.45, 4.56], "O68": [10.39, 3.8, 8.21], "O69": [9.96, 8.0, 9.45], "O70": [9.0, 1.08, -0.07], "O71": [9.61, 8.75, 6.77], "O72": [0.25, 1.66, 2.55], "O73": [1.13, 7.42, 6.07], "O74": [-0.03, 3.13, 5.34], "O75": [9.53, 0.26, 4.97], "O76": [7.96, 9.85, 8.13], "O77": [8.36, 6.48, 7.75], "O78": [3.07, 4.66, 9.46], "O79": [8.13, 3.71, 6.42], "O80": [8.14, 6.05, 5.21], "O81": [3.52, 0.34, 9.36], "O82": [7.22, 0.48, 5.85], "O83": [3.3, 7.98, 4.54], "O84": [6.11, 8.03, 5.73], "O85": [5.53, 1.43, 2.25], "O86": [2.94, 5.44, 4.57], "O87": [2.28, 4.03, 6.73], "O88": [1.94, 0.85, 6.87], "O89": [2.26, 8.82, 7.86], "O90": [4.11, 0.25, 5.17], "O91": [1.86, 2.53, 9.07], "O92": [3.5, 10.23, 2.47], "O93": [10.05, 9.51, 1.48], "O94": [7.49, 3.19, 0.99], "O95": [1.05, 7.36, 3.04], "O96": [9.29, 4.79, 2.52], "O97": [6.24, 5.06, 8.22], "O98": [1.91, 8.72, 0.55], "O99": [3.41, 6.4, 1.8], "O100": [7.15, 3.38, 3.81], "O101": [6.13, 0.09, 10.0], "O102": [7.28, 7.84, 9.6], "O103": [3.73, 6.42, 7.29], "O104": [4.6, 3.99, 2.98], "O105": [8.44, 8.5, 3.86], "O106": [8.52, 3.52, 9.33]}}, "gap_in_hse06_ev": 5.35, "gap_in_r2scan_ev": 4.29, "levels": [{"charges": "+1/0", "above_valence_edge_in_hse06_ev": 1.26, "below_conduction_edge_in_hse06_ev": 4.09, "above_valence_edge_in_r2scan_ev": 0.39}, {"charges": "0/−1", "above_valence_edge_in_hse06_ev": 1.71, "below_conduction_edge_in_hse06_ev": 3.64, "above_valence_edge_in_r2scan_ev": 0.61}, {"charges": "−1/−2", "above_valence_edge_in_hse06_ev": 1.98, "below_conduction_edge_in_hse06_ev": 3.37, "above_valence_edge_in_r2scan_ev": 1.24}], "vertical_levels": [{"from_charge": "+1", "to_charge": "0", "above_valence_edge_in_hse06_ev": 3.6, "below_conduction_edge_in_hse06_ev": 1.75}, {"from_charge": "−1", "to_charge": "−2", "above_valence_edge_in_hse06_ev": 3.92, "below_conduction_edge_in_hse06_ev": 1.42}, {"from_charge": "−2", "to_charge": "−1", "above_valence_edge_in_hse06_ev": 0.47, "below_conduction_edge_in_hse06_ev": 4.88}], "u_by_charge_in_hse06_ev": {"0": 0.45, "−1": 0.27}, "states_in_hse06": [{"charge": "+1", "unpaired_electrons": 1, "carriers": "on or beside the defect", "lowest_of_the_charges_tried_at_fermi_levels": "below 1.26 eV", "formation_energy_in_hse06_ev": -0.38, "formation_energy_in_r2scan_ev": 0.4, "correction_included_in_hse06_ev": 0.28, "bonds_of_the_added_O": "O at 1.32, Mg at 2.13 Å", "O_atoms_that_moved_over_1.2_angstrom_and_may_have_moved_the_defect": 1, "new_bonds_between_anions": ["O51–O106 at 1.32 Å"], "atoms_with_most_spin": [{"atom": "O106", "spin": 0.59}, {"atom": "O51", "spin": 0.36, "from_the_added_atom_angstrom": 1.3, "bonds": "O at 1.32, Mg at 2.06, Al at 2.11, Mg at 2.45 Å"}], "unpaired_electrons_tried_in_either_method": [1, 3], "starts": {"HSE06": 1, "r²SCAN": 22}, "largest_force_ev_per_angstrom": 0.027, "relaxed_positions_of_atoms_that_moved_over_0.15_angstrom": {"Al9": [7.44, 6.17, 9.34], "Al30": [5.23, 1.06, 8.89], "Mg34": [4.02, 4.4, 6.55], "Mg36": [4.47, 6.03, 8.97], "Mg39": [6.46, 3.46, 9.75], "Mg42": [5.19, 7.07, 1.95], "O49": [5.62, 8.82, 1.35], "O51": [6.08, 6.12, 0.34], "O65": [4.62, 2.52, 6.58], "O66": [4.68, 7.97, 9.37], "O87": [2.13, 4.0, 6.69], "O97": [6.3, 5.16, 8.4], "O106": [5.54, 4.84, 11.08]}}, {"charge": "0", "unpaired_electrons": 0, "carriers": "on or beside the defect", "lowest_of_the_charges_tried_at_fermi_levels": "above 1.26 eV and below 1.71 eV", "formation_energy_in_hse06_ev": 0.88, "formation_energy_in_r2scan_ev": 0.79, "bonds_of_the_added_O": "O at 1.44, Mg at 2.04, Mg at 2.05, Mg at 2.09 Å", "O_atoms_that_moved_over_1.2_angstrom_and_may_have_moved_the_defect": 1, "new_bonds_between_anions": ["O97–O106 at 1.44 Å"], "other_minima": [{"uncorrected_energy_over_this_in_hse06_ev": 0.24, "unpaired_electrons": 0}, {"uncorrected_energy_over_this_in_hse06_ev": 0.27, "unpaired_electrons": 0}], "unpaired_electrons_tried_in_either_method": [0, 2], "starts": {"HSE06": 3, "r²SCAN": 28}, "largest_force_ev_per_angstrom": 0.02, "relaxed_positions_of_atoms_that_moved_over_0.15_angstrom": {"Al9": [7.21, 6.15, 9.69], "Al12": [7.4, 5.48, 6.59], "Al30": [5.18, 1.07, 8.93], "Mg34": [4.18, 4.39, 6.78], "Mg39": [6.22, 3.55, 10.01], "Mg41": [9.72, 7.01, 6.04], "O52": [4.68, 2.44, 9.95], "O60": [9.49, 1.47, 7.59], "O65": [4.63, 2.45, 6.63], "O77": [8.52, 6.59, 7.59], "O78": [2.92, 4.63, 9.67], "O80": [8.18, 6.13, 5.08], "O97": [6.44, 5.55, 8.14], "O106": [5.48, 4.5, 8.35]}}, {"charge": "−1", "unpaired_electrons": 1, "carriers": "on or beside the defect", "lowest_of_the_charges_tried_at_fermi_levels": "above 1.71 eV and below 1.98 eV", "formation_energy_in_hse06_ev": 2.59, "formation_energy_in_r2scan_ev": 1.4, "correction_included_in_hse06_ev": 0.11, "bonds_of_the_added_O": "Al at 1.78, Al at 1.92, Mg at 1.97, Mg at 2.08 Å", "O_atoms_that_moved_over_1.2_angstrom_and_may_have_moved_the_defect": 2, "atoms_with_most_spin": [{"atom": "O78", "spin": 0.7, "from_the_added_atom_angstrom": 2.7, "bonds": "Al at 1.75, Al at 1.87 Å"}, {"atom": "O63", "spin": 0.23, "from_the_added_atom_angstrom": 3.9, "bonds": "Al at 1.79, Mg at 2.04, Mg at 2.04, Al at 2.17 Å"}], "unpaired_electrons_tried_in_either_method": [1], "starts": {"HSE06": 1, "r²SCAN": 28}, "largest_force_ev_per_angstrom": 0.036, "relaxed_positions_of_atoms_that_moved_over_0.15_angstrom": {"Al4": [1.52, 4.06, 4.92], "Al10": [3.28, 3.2, 10.13], "Al17": [3.15, 4.94, 2.7], "Al30": [5.21, 1.12, 8.9], "Mg36": [4.58, 6.08, 9.06], "O47": [1.32, 5.99, 8.6], "O50": [0.28, 5.6, 4.65], "O52": [4.8, 2.47, 9.98], "O54": [1.41, 4.22, 2.92], "O63": [2.62, 2.11, 1.27], "O78": [2.82, 4.18, 11.51], "O87": [2.2, 4.02, 6.57], "O106": [3.43, 4.5, 8.91]}}, {"charge": "−2", "unpaired_electrons": 0, "lowest_of_the_charges_tried_at_fermi_levels": "above 1.98 eV", "formation_energy_in_hse06_ev": 4.57, "formation_energy_in_r2scan_ev": 2.64, "correction_included_in_hse06_ev": 0.68, "bonds_of_the_added_O": "Al at 1.83, Al at 1.90, Mg at 1.96, Mg at 2.06 Å", "O_atoms_that_moved_over_1.2_angstrom_and_may_have_moved_the_defect": 2, "unpaired_electrons_tried_in_either_method": [0], "starts": {"HSE06": 2, "r²SCAN": 15}, "largest_force_ev_per_angstrom": 0.017, "relaxed_positions_of_atoms_that_moved_over_0.15_angstrom": {"Al4": [1.53, 4.07, 4.91], "Al10": [3.21, 3.19, 10.26], "Al16": [1.68, 4.24, 8.25], "Al17": [3.08, 4.94, 2.58], "Al25": [0.17, 5.68, 2.79], "Al28": [1.23, 3.01, 1.6], "Al30": [5.18, 1.12, 8.96], "Mg36": [4.53, 6.06, 9.09], "Mg41": [9.74, 6.83, 6.01], "Mg44": [2.83, 0.03, 0.8], "O46": [0.79, 0.28, 9.73], "O47": [1.35, 5.98, 8.64], "O50": [0.22, 5.63, 4.66], "O52": [4.77, 2.46, 10.04], "O54": [1.34, 4.22, 2.98], "O56": [0.56, 6.2, 1.1], "O63": [2.61, 1.88, 1.25], "O65": [4.64, 2.41, 6.78], "O78": [2.56, 4.18, 11.51], "O86": [2.85, 5.43, 4.42], "O87": [2.19, 4.04, 6.57], "O92": [3.57, 9.97, 2.5], "O99": [3.38, 6.58, 1.92], "O106": [3.45, 4.43, 8.93]}}]}